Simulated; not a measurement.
{"formula": "Pu2O3", "space_group": "P-3m1", "property": "magnetic ordering temperature, exchange couplings and magnons", "method": {"name": "r²SCAN+U (U = 1 eV on Pu) fit to collinear orders' energies, with a classical Monte Carlo", "program": "The DFT code and UppASD 6.0.2", "known_error": "Our tests had too few crystals with such spins to give its error."}, "notes": ["The couplings are from the energies of collinear orders, with the relaxed crystal held. 21 runs were made, in cells of up to 20 atoms. The k-meshes have 30 to 144 points. The order's distortion, which is averaged out of the structure, is left out of these runs too. It lowers the calculated order, so the model can understate that order's stability and its ordering temperature.", "The Curie–Weiss temperature is much rougher than an ordering temperature, and can have the wrong sign where couplings compete.", "With the same couplings, quantum spins S would have mean-field and Curie–Weiss temperatures (S + 1)/S times as large as these classical ones.", "With a U the couplings and magnons may still be too strong. Classical spins order too low, which can hide that in the temperature.", "The remaining notes are on the crystal's structure and ground state.", "A real form can lie above another if it is made at high pressure or temperature. DFT can also misrank two forms, as r²SCAN puts rutile above anatase, and hcp Co above bcc.", "With spin–orbit coupling a gap in r²SCAN+U is usually too narrow, so it needn't be nearer the real one than the gap without.", "r²SCAN+U can choose the wrong magnetic order, or give one to a crystal that really has none."], "caution": "Some of these results are doubtful; see the notes after them.", "values": {"neel_temperature_K": null}, "structure": {"cell": {"a": 3.84, "c": 5.921}, "sites": [["Pu", "2d", "1/3", "2/3", 0.2419], ["O", "1a", 0, 0, 0], ["O", "2d", "1/3", "2/3", 0.6452]], "relaxed_in": "r²SCAN+U (U = 1 eV on Pu)", "starting_structure": "a measured one from the Crystallography Open Database"}, "measured": ["The measured magnetic order is antiferromagnetic, at low temperature (quoted by Le et al., arXiv:1011.2160, 2010).", "The measured Néel temperature is 19 K (quoted by Wulff and Lander, The Journal of Chemical Physics, 1988).", "A real order can be non-collinear, or repeat over a longer distance than any of the few arrangements that are calculated."], "ground_state": {"method": "r²SCAN+U", "program": "dft", "energy_above_hull_meV_per_atom": 45, "magnetic_order": "antiferromagnetic"}, "notes_on_the_results": {"notes": ["Because of the f moments of Pu, none of the figures below is given as a value.", "They are fitted to E = −Σ J e·e over pairs of unit vectors, so a positive J favours parallel spins. There are 7 couplings, out to 6.5 Å, which take in those of longer bonds. Of the couplings, 5 are too small to tell from none, and taken as none. The fit misses the energies by 1.1 meV per spin, where those energies span 26 meV per spin. So large a misfit could hide weak couplings that matter, so the results are rough. The spins are Pu 5.0 μB, by the orders' net moments. Spin–orbit coupling is left out, and the functional describes the f moments of Pu badly, so what follows may be far from the truth.", "The chief couplings in meV, each with the first atom's number of such neighbours and how their spins lie: Pu–Pu +6.36 (3 at 3.62 Å, parallel), −1.94 (3 at 3.78 Å, opposed).", "All of one atom's couplings add up to: Pu +24.9 meV. In such a sum each counts as positive where it favours this order. In the model, parallel spins lie 5.8 meV per spin above this order, with the structure held.", "In the model this order is stable against every small turn, so no spiral, canting or other order lies lower.", "In a classical Monte Carlo (UppASD) it orders at 65 K, against 96 K in mean field. The Curie–Weiss temperature is +51 K for these classical spins.", "Magnons, by UppASD's linear spin-wave theory without anisotropy: their band is 17 meV wide, and long waves travel at 1.8 km/s in the fastest direction and 1.1 in the slowest.", "The remaining notes are on the crystal's structure and ground state.", "The crystal lies 45 meV per atom above another structure of this formula, one from the Materials Project in space group Ia-3.", "The ground state's moments on plutonium are the spins alone, without the orbital moments that spin–orbit coupling brings. The real moments on plutonium, and their order, may be quite different, or they may vanish.", "An order of the f orbitals shifts atoms by up to 0.04 Å, which is averaged out in the structure that is given."]}, "run_times": {"this_property": ["r²SCAN+U single point, 21 runs (spin-polarised): from 29 s (10 atoms, 60 k-points) to 9.6 min (20 atoms, 36 k-points) on 4 vCPUs (AMD EPYC), summing to 44 min.", "UppASD, classical Heisenberg Monte Carlo temperature scan with the model's ground state and spin waves (4 spins and 12 couplings per cell, supercells of some thousands of spins): 17 s on 16 vCPUs (Intel Xeon).", "Together these used 3.0 vCPU-hours."]}}